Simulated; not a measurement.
{"formula": "SmRh2", "space_group": "Fd-3m", "property": "relaxed structure and ground state", "method": {"name": "PBE+D3", "program": "our DFT code", "in_general": "The crystal is relaxed with density functional theory in our DFT code, a plane-wave PAW code, using PBE+D3, with spin. That is PBE, a GGA functional, with the D3(BJ) correction for dispersion forces. DFT starts from a learned potential's guess (PET-MAD or PET-OMat) where that lies near the starting structure, and from the starting structure too where the guess goes far. A few collinear magnetic orders are tried wherever a moment survives, and the relaxation keeps the starting symmetry unless such an order lowers it. All this is at 0 K, for perfectly ordered crystals, without zero-point energy, spin–orbit coupling or a Hubbard U.", "caveats": ["Holding 4f in the core can leave false steps in formation energy against La and Lu, which keep it in the valence. We haven't measured them in PBE+D3. A frozen 4f shell overstates the lanthanides' contraction. In our r²SCAN tests against measured cells, insulators' volumes were typically 2% too large with Pr or Nd and 1 to 2% too small with Dy to Tm, against 0.5% too large with Y, La or Lu.", "Our PAW files hold the 4f electrons of Sm in the core, as those of a trivalent ion, so its 4f moments and levels are left out unless a method treats that shell by name."]}, "notes": ["Sm is calculated as trivalent, with its 4f electrons held in the core, so their moment and levels are left out. Its PAW file is pslibrary's, regenerated by Quantum ESPRESSO 7.5's atomic code with an added f projector that was set by agreement with VASP.", "Holding 4f in the core can leave false steps in formation energy against La and Lu, which keep it in the valence. We haven't measured them in PBE+D3. A frozen 4f shell overstates the lanthanides' contraction. In our r²SCAN tests against measured cells, insulators' volumes were typically 2% too large with Pr or Nd and 1 to 2% too small with Dy to Tm, against 0.5% too large with Y, La or Lu."], "values": {"volume_Å3_per_atom": 17.76, "density_g_per_cm3": 11.1, "formation_energy_eV_per_atom": -0.687, "band_gap_eV": 0.0, "magnetic_order_without_4f_moments": "none"}, "structure": {"origin_choice": 2, "cell": {"a": 7.526}, "sites": [["Sm", "8a", 0.125, 0.125, 0.125], ["Rh", "16d", 0.5, 0.5, 0.5]], "relaxed_in": "PBE+D3", "starting_structure": "a measured one from the Crystallography Open Database", "before_relaxation": {"space_group": "Fd-3m", "origin_choice": 2, "cell": {"a": 7.54}, "sites": [["Sm", "8a", 0.125, 0.125, 0.125], ["Rh", "16d", 0.5, 0.5, 0.5]]}}, "measured": ["Measured at an unlisted temperature: a = 7.540 Å (Zeitschrift für Metallkunde 64, 197, 1973; COD 1538084). The relaxed volume is 0.6% smaller."], "notes_on_the_results": {"notes": ["Relaxed SmRh₂: space group Fd-3m, 6 atoms in the primitive cell, 17.76 Å³ per atom, 11.10 g/cm³", "Neighbours: Sm has 12 Rh at 3.12 Å and 4 Sm at 3.26 Å. Rh has 6 Rh at 2.66 Å and 6 Sm at 3.12 Å [icosahedron].", "Formation energy: −0.687 eV per atom, from rhombohedral Sm (space group R-3m) and fcc Rh (space group Fm-3m).", "Magnetism: no moments. No lower state came from starting with parallel spins. Sm's 4f moment is left out, since its 4f electrons are held in the core.", "Band gap (PBE+D3): none, so it is a metal. The density of states at the Fermi level, averaged over about 0.1 eV, is 0.47 per eV per atom."]}, "run_times": {"this_calculation": ["The learned potential PET-OMat, first guess at the structure, which DFT may not use (6 atoms): 7 s on 4 vCPUs (AMD EPYC).", "Our DFT code, PBE+D3 single point, 5 runs (6 atoms): from 2 s (7×7×7 k-mesh, light settings) to 5 s (7×7×7 k-mesh, spin-polarised, light settings) on 4 vCPUs (AMD EPYC), summing to 18 s.", "Our DFT code, PBE+D3 relaxation (6 atoms, 7×7×7 k-mesh, 5 steps): 9 s on 4 vCPUs (AMD EPYC).", "Our DFT code, PBE+D3 single point with band energies (6 atoms, 432 k-points, bands at 83 k-points): 5 s on 4 vCPUs (AMD EPYC).", "s-dftd3, D3 dispersion energies at several volumes (6 atoms): 1 s on 4 vCPUs (AMD EPYC).", "Together these used 2.7 vCPU-minutes."]}}